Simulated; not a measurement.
{"formula": "CeMgTl", "space_group": "P-62m", "property": "a calculation that gave no result", "of": {"calculation": "a slab", "settings": {"faces": 3, "most_electrons": 2100, "hybrid_electrons": 1200, "states": true, "thickness": 12, "hybrid": false}, "face": "(1 0 -1 1)", "cut": "2 of 2"}, "method": {"name": "a slab, for the crystal as relaxed in r²SCAN", "program": "dft"}, "notes": ["The remaining notes are on the crystal's structure and ground state.", "r²SCAN leaves the 4f electron of trivalent Ce at the Fermi level, which can make an insulator a metal. A partly filled 4f shell has several states in r²SCAN, and a calculation can end in one that is up to 0.1 eV per atom above the lowest.", "r²SCAN can give a metal moments that are too large, or that the real one lacks, and can choose the wrong order."], "caution": "Some of these results are doubtful; see the notes after them.", "structure": {"cell": {"a": 7.777, "c": 4.794}, "sites": [["Ce", "3f", 0.4262, 0, 0], ["Mg", "3g", 0.7584, 0, 0.5], ["Tl", "1a", 0, 0, 0], ["Tl", "2d", "1/3", "2/3", 0.5]], "relaxed_in": "r²SCAN", "starting_structure": "a measured one from the Crystallography Open Database"}, "ground_state": {"method": "r²SCAN", "program": "dft", "energy_above_hull_meV_per_atom": 0, "magnetic_order": "antiferromagnetic"}, "notes_on_the_results": {"notes": ["Those differ slightly, which adds to the error of any difference between the runs, and can by itself fail a check.", "The slab of (1 0 -1 1) gave no values. A run needed more time or memory than it was given.", "The remaining notes are on the crystal's structure and ground state.", "Spin–orbit coupling takes the ground state's density of states at the Fermi level from 0.06 to 0.09 per eV per atom."]}, "run_times": {"this_calculation": ["The learned potential PET-OMat, first guess at the structure, which DFT may not use (18 atoms): 9 s on 4 vCPUs (Intel Xeon).", "The learned potential PET-OMat, screening and relaxations of candidate slabs, 5 runs: from 49 s (at most 96 atoms, 1 face) to 2.9 min (at most 96 atoms, 9 faces) on 16 vCPUs (AMD EPYC), summing to 7.6 min.", "r²SCAN relaxation in a fixed cell, with its SCF unconverged, 4 runs (spin-polarised, cell with vacuum): from 17 min (36 atoms, 20 k-points) to 2.5 h (54 atoms, 15 k-points) on 16 vCPUs, summing to 4.4 h.", "r²SCAN relaxation in a fixed cell, 2 runs (36 atoms, spin-polarised, cell with vacuum): 75 min (25 k-points, 7 steps) and 2.1 h (20 k-points, 6 steps) on 32 vCPUs (Intel Xeon).", "r²SCAN single point, with its SCF unconverged, 2 runs (36 atoms, spin-polarised, cell with vacuum): 47 min (42 k-points) and 4.2 h (49 k-points) on 16 vCPUs.", "r²SCAN single point, 2 runs (36 atoms, spin-polarised, cell with vacuum): 65 min (49 k-points) and 4.6 h (42 k-points) on 32 vCPUs (Intel Xeon).", "r²SCAN single point, 2 runs (18 atoms, spin-polarised): 2.4 min (7×7×7 k-mesh) and 9.3 min (420 k-points) on 16 vCPUs.", "r²SCAN relaxation in a fixed cell (54 atoms, 15 k-points, spin-polarised, cell with vacuum, 10 steps): 22 min on 16 vCPUs (Intel Xeon).", "r²SCAN single point, 2 runs (spin-polarised): 3.4 min (18 atoms, 476 k-points) and 23 min (54 atoms, 28 k-points, cell with vacuum) on 16 vCPUs.", "r²SCAN relaxation in a fixed cell, out of memory (54 atoms, 15 k-points, spin-polarised, cell with vacuum): 2 s on 32 vCPUs (Intel Xeon).", "Together these used 457 vCPU-hours."]}}